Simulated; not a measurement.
{"formula": "Mn2B3", "space_group": "Cmcm", "property": "magnetocrystalline anisotropy and orbital moments", "method": {"name": "r²SCAN with spin–orbit coupling, in the projected form, by second variation, summed by tetrahedra, without the spins' canting", "program": "dft", "known_error": "On 20 ferromagnetic metals in our tests, given their measured structures and orders, it had the measured easy direction for 16 and the anisotropy constant within a factor of two for 10, but another order can reverse its sign. r²SCAN has no unique form for spins that can tilt. On 60 random magnets with small cells, in the DFT code but with smearing, older PAW data and coarser k-meshes, the spin–orbit part in its multicollinear form, which we trust less, differed from the projected form's by a median of 21%, and had the other sign for 6."}, "notes": ["The anisotropy is for 0 K, and includes the dipolar energy. We haven't tested the orbital moments against measurements.", "The remaining notes are on the crystal's structure and ground state.", "r²SCAN can give a metal moments that are too large, or that the real one lacks, and can choose the wrong order."], "caution": "The crystal's structure or ground state is in some doubt; see the notes after the results.", "structure": {"cell": {"a": 2.989, "b": 18.257, "c": 2.992}, "sites": [["Mn", "4c", 0, 0.0708, 0.25], ["Mn", "4c", 0, 0.7951, 0.25], ["B", "4c", 0, 0.3808, 0.25], ["B", "4c", 0, 0.4759, 0.25], ["B", "4c", 0, 0.6704, 0.25]], "relaxed_in": "r²SCAN", "starting_structure": "a calculated one from the Open Quantum Materials Database"}, "values": {"anisotropy_constant_MJ_per_m3": 0.017, "anisotropy_energy_meV_per_magnetic_atom": 0.0021, "easy_axis": "b", "hard_axis": "a", "direction_is_clear_of_the_k_point_error": true, "orbital_moments_μB": {"spins along b": {"Mn2": 0.005}, "spins along c": {"Mn2": 0.004}}}, "ground_state": {"method": "r²SCAN", "program": "dft", "energy_above_hull_meV_per_atom": 36, "magnetic_order": "antiferromagnetic", "kind_of_order_is_decided_in_this_method": false}, "notes_on_the_results": {"notes": ["In the calculated order, spins are opposed in half of the Mn2–Mn2 pairs at 2.68 Å and in none of the Mn1–Mn2 pairs at 2.87 Å. An element's sites are numbered as they come in the structure. The real crystal's pattern can be another.", "Spin–orbit coupling is added to the collinear state by second variation. In r²SCAN the spin moments within atomic spheres are Mn1 ±2.80, Mn2 ±2.54 μB.", "The easiest direction is b. Spins along c cost 0.0021 meV per magnetic atom more, and along a, the hardest, 0.1402. The barrier between the first two is K = 0.017 MJ/m³, to within about 0.002 from the k-points and how they are summed. The order has less symmetry than the crystal, and this is for the domain whose spins are reversed by the shortest step along [1 −1 0] and kept by that along [110].", "In meV per magnetic atom, the energy along c less that along b is made of +0.0087 from spin–orbit coupling in second variation with smearing, −0.0004 from removing the smearing and −0.0061 from the dipolar fields between the atoms (without a sample's shape). Half the change in each element's spin–orbit energy is Mn +0.0084, B +0.0000. That splits what two elements cause together equally between them, and would add up to the first part if second order were exact.", "Orbital moments are means over a site's atoms, projected on orthogonalised (Löwdin) atomic orbitals, in second variation, and positive where parallel to the atom's spin.", "The dipolar part is summed over the spin density of the run without spin–orbit coupling. It leaves out each atom's field on itself, taking an atom to be all the points that lie nearest to it. With touching spheres as the atoms, it would be −0.0059 meV per magnetic atom, in place of −0.0061.", "In its projected form, r²SCAN sees the spin density only along the direction that is being tested, so a tilt of the spins away from that direction has no exchange field. Symmetry lets the spins cant when they lie along some of these directions. The projected form leaves out the energy of that canting, which can exceed the whole anisotropy, and reverse its sign.", "The finest k-mesh has 2,048 points. The directions' energies are summed on it by tetrahedra, which have no smearing but converge more slowly with the k-mesh. The density, the spin and orbital moments and the elements' shares have a Gaussian smearing of 0.1 eV. The PAW data and the cutoff, of 528 eV, are the defaults of the DFT code.", "The remaining notes are on the crystal's structure and ground state.", "The magnetic order is undecided, since the lowest states are too close to rank with confidence.", "In its magnetic order, a distortion shifts atoms by up to 0.02 Å, which is averaged out in the structure that is given."]}, "run_times": {"this_property": ["r²SCAN single point (20 atoms, 256 k-points, spin-polarised): 16 s on 8 vCPUs (Intel Xeon).", "NumPy and SciPy, dipolar sum over the spin density: 5 s on 8 vCPUs (Intel Xeon).", "r²SCAN single point with force-theorem magnetic anisotropy, continued from the converged state, 2 runs (20 atoms, 256 k-points, spin-polarised): 2.0 min and 6.7 min (2,048-point k-mesh for the non-self-consistent bands) on 8 vCPUs (Intel Xeon).", "Together these used 73 vCPU-minutes."]}}